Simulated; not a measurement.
{"formula": "C9H10N4O2S", "space_group": "P-1", "property": "spin–orbit splittings at the band edges", "method": {"name": "r²SCAN with spin–orbit coupling", "program": "dft", "known_error": "In our tests on 11 semiconductors with no atom heavier than tellurium, r²SCAN's split-off energies were typically 5% under the measured ones (in Carrier and Wei, arXiv:cond-mat/0403409), while its gaps are usually too narrow, and its spin splittings have had only one test against measurement (Sakano et al., arXiv:1205.3005)."}, "notes": ["The bands, and so the gap, were made self-consistent with spin–orbit coupling, with no atom moved.", "The crystal has an inversion, which with time reversal keeps every level twofold, so no band's spins are split.", "Coordinates of k are in the reciprocal axes of the conventional cell."], "caution": "The crystal's structure or ground state is in some doubt; see the notes after the results.", "structure": {"cell": {"a": 7.315, "b": 9.193, "c": 8.997, "alpha": 62.19, "beta": 73.93, "gamma": 68.46}, "sites": [["C", "2i", 0.1312, 0.2269, 0.4784], ["C", "2i", 0.1684, 0.1964, 0.9119], ["C", "2i", 0.1919, 0.4891, 0.8283], ["C", "2i", 0.2067, 0.0247, 0.0169], ["C", "2i", 0.229, 0.3069, 0.9435], ["C", "2i", 0.3063, 0.5942, 0.8287], ["C", "2i", 0.302, 0.9617, 0.1578], ["C", "2i", 0.3296, 0.2383, 0.0841], ["C", "2i", 0.3655, 0.0663, 0.1926], ["H", "2i", 0.0752, 0.8008, 0.612], ["H", "2i", 0.0951, 0.2459, 0.8019], ["H", "2i", 0.1671, 0.9386, 0.9891], ["H", "2i", 0.1843, 0.461, 0.3759], ["H", "2i", 0.3424, 0.6846, 0.7004], ["H", "2i", 0.2215, 0.6676, 0.9053], ["H", "2i", 0.3321, 0.2956, 0.5293], ["H", "2i", 0.3774, 0.32, 0.1123], ["H", "2i", 0.4419, 0.0148, 0.3014], ["H", "2i", 0.4457, 0.5128, 0.879], ["O", "2i", 0.2683, 0.6947, 0.2396], ["O", "2i", 0.4242, 0.7238, 0.3919], ["N", "2i", 0.0148, 0.7122, 0.62], ["N", "2i", 0.0577, 0.547, 0.7305], ["N", "2i", 0.2231, 0.3368, 0.4585], ["N", "2i", 0.3344, 0.7826, 0.2697], ["S", "2i", 0.1881, 0.0202, 0.617]], "relaxed_in": "r²SCAN+rVV10", "starting_structure": "a measured one from the Crystallography Open Database"}, "values": {"r²SCAN_gap_without_the_coupling_eV": 1.41, "r²SCAN_gap_with_the_coupling_eV": 1.41, "valence_top_at": "zone-boundary point k = (0, 0.5, 0.5)", "conduction_bottom_at": "near k = (0.25, 0.58, 0.33)", "valence_spin_splitting_meV": 0, "valence_spin_splitting_coefficient_α_eV_Å": 0, "conduction_spin_splitting_meV": 0, "conduction_spin_splitting_coefficient_α_eV_Å": 0}, "ground_state": {"method": "r²SCAN+rVV10", "program": "dft", "energy_above_hull_meV_per_atom": 324, "magnetic_order": "none"}, "notes_on_the_results": {"notes": ["Without the coupling, neither edge is a threefold level that lies clear of the other bands, so no split-off energy is given.", "The remaining notes are on the crystal's structure and ground state.", "Its volume ends 8% smaller than in the measured structure from which it began. The calculation leaves out thermal and zero-point expansion.", "In our tests on crystals of molecules, so narrow a gap in r²SCAN+rVV10 was typically 25 to 40% narrower than HSE06's, which may itself be too narrow."]}, "run_times": {"this_property": ["r²SCAN single point, 2 runs (52 atoms): 5 s (24 k-points) and 15 s (80 k-points) on 16 vCPUs (AMD EPYC).", "r²SCAN single point with band energies, 3 runs (52 atoms, 24 k-points): from 7 s (bands at 15 k-points) to 23 s (bands at 107 k-points) on 16 vCPUs (AMD EPYC), summing to 43 s.", "r²SCAN+SOC single point with band energies (52 atoms, 24 k-points, with a search for the band edges over many further k-points): 24 s on 16 vCPUs (AMD EPYC).", "Together these used 23 vCPU-minutes."]}}